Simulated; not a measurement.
{"formula": "Rb2Pd(NO2)2Cl2", "space_group": "Cmce", "property": "Seebeck coefficient against doping and temperature", "of": {"carriers": "holes"}, "method": {"name": "Boltzmann equation at a constant relaxation time, on r²SCAN's bands with spin–orbit coupling", "program": "The DFT code and BoltzTraP2 26.3.1", "known_error": "In our only tests with gaps over 1 eV in r²SCAN, on three oxides and TiCoSb, whose gaps reach 2.2 eV, it fell short of all 14 measured coefficients, typically by a third."}, "notes": ["BoltzTraP2 interpolated the bands from 149 k-points that symmetry leaves distinct, and misses further points near the edges by about 3 meV.", "Each mass is that of one parabolic band with as many holes and the same conductivity or Seebeck coefficient.", "While one sign of carrier conducts, the coefficient depends on how the relaxation time changes with energy, and not on its length. The second set of values has scattering in proportion to the density of states, which in doped crystals missed measurements by more, nearly always falling short, and sometimes had the wrong sign.", "The highest power factor is sought among the dopings of 10¹⁷ to 10²¹ per cm³ that give the coefficient the carriers' own sign, and leave the Fermi level within 0.5 eV of the gap.", "Doping only moves the Fermi level in the static crystal's bands, which is crude at 10²¹ per cm³. Phonon drag and polarons are left out, and whether the crystal can be so doped or so heated isn't calculated.", "The remaining notes are on the crystal's structure and ground state.", "In our tests on compounds of Rh, Ir, Pd, Pt or Au with oxygen or a halogen, the gap in r²SCAN was typically 30 to 50% narrower than HSE06's, which may itself be too wide."], "caution": "Some of these results are doubtful; see the notes after them.", "structure": {"cell": {"a": 15.186, "b": 7.646, "c": 7.745}, "sites": [["Rb", "8d", 0.3632, 0, 0], ["Pd", "4a", 0, 0, 0], ["N", "8d", 0.1332, 0, 0], ["Cl", "8f", 0, 0.2146, 0.2151], ["O", "16g", 0.1741, 0.104, 0.9075]], "relaxed_in": "r²SCAN", "starting_structure": "a measured one from the Crystallography Open Database"}, "values": {"net_doping_per_cm3": [1e+18, 1e+19, 1e+20, 1e+21], "seebeck_coefficient_microvolt_per_K": {"300 K": [708, 510, 311, 111], "600 K": [755, 556, 357, 148], "900 K": [771, 572, 373, 162]}, "seebeck_coefficient_with_scattering_by_density_of_states_microvolt_per_K": {"300 K": [729, 531, 336, 147], "600 K": [788, 589, 390, 174], "900 K": [793, 594, 394, 176]}, "seebeck_coefficient_by_axis_microvolt_per_K": {"a": {"300 K": [606, 407, 204, -41], "600 K": [634, 435, 233, 7], "900 K": [653, 455, 254, 37]}, "b": {"300 K": [717, 519, 319, 115], "600 K": [759, 561, 361, 150], "900 K": [772, 574, 374, 161]}, "c": {"300 K": [720, 522, 322, 114], "600 K": [759, 561, 361, 150], "900 K": [775, 576, 376, 165]}}, "conductivity_over_relaxation_time_1e18_per_ohm_m_s": {"300 K": [0.0085, 0.085, 0.86, 10], "600 K": [0.01, 0.1, 1.1, 12], "900 K": [0.012, 0.12, 1.2, 13]}, "conductivity_over_relaxation_time_by_axis_1e18_per_ohm_m_s": {"a": {"300 K": [0.0023, 0.023, 0.21, 0.66], "600 K": [0.0011, 0.011, 0.11, 0.47], "900 K": [0.00072, 0.0072, 0.068, 0.36]}, "b": {"300 K": [0.011, 0.11, 1.2, 15], "600 K": [0.015, 0.15, 1.5, 18], "900 K": [0.017, 0.17, 1.7, 19]}, "c": {"300 K": [0.012, 0.12, 1.2, 16], "600 K": [0.015, 0.15, 1.5, 18], "900 K": [0.017, 0.17, 1.7, 19]}}, "fermi_level_below_the_valence_band_top_eV": {"300 K": [-0.15, -0.09, -0.03, 0.07], "600 K": [-0.34, -0.22, -0.1, 0.06], "900 K": [-0.53, -0.36, -0.17, 0.05]}, "conductivity_mass_in_electron_masses": {"300 K": [3.3, 3.3, 3.3, 2.7], "600 K": [2.7, 2.7, 2.7, 2.4], "900 K": [2.4, 2.4, 2.4, 2.2]}, "seebeck_mass_in_electron_masses": {"300 K": [5.3, 5.3, 5.2, 4.1], "600 K": [3.8, 3.8, 3.7, 3.0], "900 K": [2.9, 2.9, 2.8, 2.3]}, "highest_power_factor_over_relaxation_time_1e10_W_per_m_K2_s": {"300 K": 14, "600 K": 27, "900 K": 34}, "doping_at_that_power_factor_per_cm3": {"300 K": 6e+20, "600 K": 8e+20, "900 K": 8e+20}, "seebeck_coefficient_at_that_power_factor_microvolt_per_K": {"300 K": 155, "600 K": 170, "900 K": 181}, "gap_of_these_bands_eV": 1.96}, "ground_state": {"method": "r²SCAN", "program": "dft", "energy_above_hull_meV_per_atom": 48, "magnetic_order": "none"}, "notes_on_the_results": {"notes": ["The bands have a gap of 1.96 eV, against a gap of 1.98 eV without spin–orbit coupling.", "Within 0.3 eV of their top, the valence bands have maxima at the zone-boundary point k = (1, 0, 0) (one valley). Here k is in the reciprocal axes of the conventional cell. Valleys with a barrier of under 15 meV between them count as one.", "The values without an axis are for grains of all orientations side by side. It can conduct under 5% as well along a as it does at best, so the coefficient there is of little use."]}, "run_times": {"this_property": ["r²SCAN+SOC single point with band energies, 3 runs (22 atoms, 3×3×3 k-mesh): from 35 s (bands at 34 k-points) to 96 s (bands at 131 k-points) on 16 vCPUs, summing to 3.2 min.", "BoltzTraP2, band interpolation and Boltzmann transport (22 atoms, 12 bands, 149 irreducible k-points): 4 s on 4 vCPUs (Intel Xeon).", "BoltzTraP2, band interpolation and search for valleys (22 atoms, 12 bands, 149 irreducible k-points): 2 s on 4 vCPUs (Intel Xeon).", "Together these used 52 vCPU-minutes."]}}